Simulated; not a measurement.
{"formula": "HgRuF6", "space_group": "P-1", "property": "magnetic ground state among collinear orders", "method": {"name": "r²SCAN", "program": "dft", "known_error": "On insulators without a U in our tests, it told rightly whether a magnet has a net moment or is an antiferromagnet in 124 of 135, missed measured ordered moments by 0.4 μB on average, and gave an order to 9 of 22 that really have none. Its competing phases and elements may have used any of our builds. Put on one zero, their energies agreed within 0.13 meV per atom in nine of ten, but about one magnetic run in fifty ended in another state."}, "notes": ["The moments are spins alone, and a site's is that within a sphere whose radius is about 0.4 of its atom's shortest bond. That holds only a third to three quarters of a 4d or 5d ion's spin.", "A label such as F2 counts that element's sites, in the structure's order.", "The values with spin–orbit coupling rest on a further run, with no atom moved and the spins started along c. All the others leave it out.", "The magnetic orders were compared without spin–orbit coupling, which is strong on Ru, and can change which is lowest."], "caution": "Some of these results are doubtful; see the notes after them.", "values": {"magnetic_order": "ferromagnetic", "kind_of_order_is_decided_in_this_method": false, "net_moment_μB_per_formula_unit": 2.0, "magnetisation_T": 0.2, "site_moments_μB": {"Ru": 1.16, "F2": 0.04, "F3": 0.03, "F1": 0.11}, "with_spin_orbit": {"sizes_of_spin_moments_μB": {"Ru": 1.15}, "net_spin_moment_μB_per_formula_unit": 1.99}, "without_it_on_the_same_k_points": {"sizes_of_spin_moments_μB": {"Ru": 1.16}, "net_spin_moment_μB_per_formula_unit": 2.0}, "list_of_orders_from_another_structure_or_filling": [{"order": "parallel spins", "energy_meV_per_magnetic_atom": 0}, {"order": "spins opposed in all of the Ru–Ru pairs at 4.95 Å, none at 5.22 Å and none at 5.74 Å", "energy_meV_per_magnetic_atom": 0.9}, {"order": "spins opposed in none of the Ru–Ru pairs at 4.95 Å, all at 5.22 Å and all at 5.74 Å", "energy_meV_per_magnetic_atom": 2.0}, {"order": "spins opposed in none of the Ru–Ru pairs at 4.95 Å, none at 5.22 Å and all at 5.74 Å", "energy_meV_per_magnetic_atom": 2.0}]}, "structure": {"cell": {"a": 4.955, "b": 5.223, "c": 5.744, "alpha": 93.22, "beta": 113.94, "gamma": 117.66}, "sites": [["Hg", "1a", 0, 0, 0], ["Ru", "1g", 0, 0.5, 0.5], ["F", "2i", 0.1622, 0.2926, 0.7193], ["F", "2i", 0.1809, 0.438, 0.2732], ["F", "2i", 0.4351, 0.8791, 0.7369]], "relaxed_in": "r²SCAN", "starting_structure": "a calculated one, made by putting other elements into a structure from the Materials Project or the Crystallography Open Database and relaxing it with the learned potential PET-OMat"}, "ground_state": {"method": "r²SCAN", "program": "dft", "energy_above_hull_meV_per_atom": 0}, "notes_on_the_results": {"notes": ["By their coarse meshes of k-points, the list's energies can be several meV off.", "The runs in the list of orders had another structure, spin state or filling of the orbitals than the ground state, so their energies don't measure the coupling of its spins.", "The crystal's relaxation began in space group R-3 with 8 atoms in the primitive cell, and didn't keep that symmetry.", "The magnetic order is undecided, since the lowest states are too close to rank with confidence. One of them has opposed spins and no net moment, and the values are for another.", "This is the lowest state found from 13 collinear starts. The list's distances and energies, per Ru, are from rougher runs with fewer k-points, on one structure close to the final one. With the two compared states relaxed and with the full k-points, the best other state (spins opposed in half of the pairs at 4.95 Å, all at 5.22 Å and half at 5.74 Å) lies 0.6 meV per Ru higher. In the rougher runs, an opposed order at +0.9 meV per Ru has a gap in r²SCAN that is 0.30 eV wider than parallel spins'. The list leaves out further states, from +2.4 up.", "The starting structure's symmetry leaves electrons in a partly filled degenerate level, so strains that split it were tried too, and led to this state.", "Parallel spins gain 109 meV per Ru on leaving the crystal's symmetry, under which the electrons share a degenerate level's orbitals equally. That comes from filling some of those orbitals rather than others, together with the distortion, and mostly from the filling if the atoms hardly move.", "Without a U, the gap in r²SCAN of a compound with moments on an open d shell can be several times too narrow."]}}